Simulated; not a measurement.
{"formula": "AgGaGeS4", "space_group": "I-4", "property": "phonon spectrum", "method": {"name": "harmonic phonons by finite displacements in r²SCAN", "program": "The DFT code for the forces and phonopy 4.13 for the dynamical matrices, with our own scripts for the force constants, their interpolation and the sums", "known_error": "In our tests of r²SCAN on insulators without moments, the highest optical frequency at Γ, without any longitudinal shift, was typically 1.3% from the measured one (91 crystals) and the entropy at 298 K 1.2% (62), with nine in ten within about 6 and 4%, but one soft polar mode was 30% too low. Those tests had phonopy's usual interpolation, and not this one, which hasn't been tested against measurement. It's least sure for the softest sound waves, which it can make too stiff or too soft, and so for the displacements, above all in layers, chains or molecules."}, "notes": ["The force constants are from frozen waves at 4 distinct wavevectors, on a superlattice that is at least 11 Å across.", "The LO–TO splitting is from Born charges and ε∞ found by perturbation theory with r²SCAN.", "The optical frequencies at Γ are without the shift of the longitudinal modes.", "The sums over the modes are given whether or not the crystal survives to each temperature, and leave out anharmonicity and thermal expansion.", "An instability between the calculated wavevectors could be missed, as could a weak one to a uniform strain.", "The Debye temperature is that of a Debye spectrum with the same mean frequency, and can lie far from the usual one, which rests on the sound waves.", "Wavevectors q are in the reciprocal axes of the conventional cell.", "The remaining notes are on the crystal's structure and ground state.", "r²SCAN puts Cu's and Ag's filled d levels too high, so such a compound's gap is typically 0.6 to 1.1 eV too narrow, and can close."], "caution": "The crystal's structure or ground state is in some doubt; see the notes after the results.", "values": {"has_imaginary_modes": false, "highest_frequency_cm-1": 411, "optical_frequencies_at_gamma_cm-1": [59, 59, 70, 135, 135, 178, 199, 200, 200, 201, 291, 333, 333, 346, 364, 370, 391, 391], "highest_longitudinal_frequency_at_gamma_cm-1": 411, "frequencies_at_zone_boundary_cm-1": {"q = (1/2, 0, 1/2)": [39, 54, 56, 69, 82, 110, 116, 126, 168, 178, 192, 202, 215, 296, 333, 342, 350, 370, 378, 392, 403], "q = (0, 0, 1)": [43, 43, 58, 93, 93, 117, 117, 119, 146, 188, 196, 196, 209, 310, 327, 346, 346, 381, 392, 392, 393], "q = (1/2, 1/2, 0)": [46, 51, 52, 74, 86, 98, 116, 122, 179, 186, 190, 197, 219, 311, 319, 338, 354, 368, 378, 385, 406]}, "dispersion_cm-1": {"(ζ, 0, 0)": {"ζ = 0": [0, 0, 0, 59, 61, 70, 135, 137, 178, 199, 200, 201, 202, 291, 333, 346, 358, 364, 370, 391, 411], "ζ = 1/4*": [32, 36, 49, 59, 68, 75, 128, 135, 178, 184, 194, 205, 212, 292, 331, 347, 356, 363, 374, 391, 407], "ζ = 1/2*": [47, 54, 57, 72, 82, 93, 116, 131, 168, 179, 193, 203, 216, 299, 326, 346, 354, 367, 377, 392, 402], "ζ = 3/4*": [48, 50, 58, 88, 91, 104, 114, 126, 156, 184, 196, 196, 214, 310, 322, 346, 350, 378, 380, 392, 399], "ζ = 1": [43, 43, 58, 93, 93, 117, 117, 119, 146, 188, 196, 196, 209, 310, 327, 346, 346, 381, 392, 392, 393]}, "(ζ, ζ, 0)": {"ζ = 0": [0, 0, 0, 59, 61, 70, 135, 137, 178, 199, 200, 201, 202, 291, 333, 346, 358, 364, 370, 391, 411], "ζ = 1/8*": [23, 28, 38, 62, 62, 72, 133, 134, 179, 190, 197, 200, 212, 291, 332, 347, 356, 364, 373, 391, 409], "ζ = 1/4*": [38, 47, 58, 65, 75, 79, 125, 128, 179, 182, 195, 199, 217, 294, 330, 345, 354, 364, 376, 390, 406], "ζ = 3/8*": [45, 51, 54, 73, 83, 94, 118, 123, 178, 183, 192, 198, 219, 302, 326, 341, 354, 366, 378, 387, 405], "ζ = 1/2": [46, 51, 52, 74, 86, 98, 116, 122, 179, 186, 190, 197, 219, 311, 319, 338, 354, 368, 378, 385, 406]}, "(0, 0, ζ)": {"ζ = 0": [0, 0, 0, 59, 59, 70, 135, 135, 186, 199, 200, 200, 215, 291, 333, 333, 347, 370, 391, 391, 402], "ζ = 1/4*": [22, 22, 33, 62, 62, 71, 133, 133, 182, 198, 199, 199, 214, 293, 335, 335, 344, 372, 391, 391, 401], "ζ = 1/2*": [36, 36, 55, 71, 71, 80, 129, 129, 172, 194, 198, 198, 211, 299, 338, 340, 340, 376, 391, 391, 398], "ζ = 3/4*": [42, 42, 58, 85, 85, 103, 122, 122, 158, 189, 196, 196, 209, 306, 331, 344, 344, 379, 391, 391, 395], "ζ = 1": [43, 43, 58, 93, 93, 117, 117, 119, 146, 188, 196, 196, 209, 310, 327, 346, 346, 381, 392, 392, 393]}}, "density_of_states": {"bin_width_cm-1": 25, "percent_of_modes": [0, 7, 11, 8, 8, 4, 3, 14, 6, 0, 0, 2, 4, 10, 8, 11, 4]}, "mean_frequency_cm-1": 213, "mean_frequency_by_element_cm-1": {"Ag": 72, "Ga": 179, "Ge": 207, "S": 258}, "debye_temperature_of_the_mean_frequency_K": 408, "widest_gap_cm-1": 69, "branch_groups": [{"branches": 8, "range_cm-1": [0, 137], "kinetic_energy_percent": {"Ag": 33, "S": 30, "Ga": 21, "Ge": 16}}, {"branches": 5, "range_cm-1": [146, 222], "kinetic_energy_percent": {"S": 67, "Ge": 15, "Ga": 11}}, {"branches": 1, "range_cm-1": [291, 312], "kinetic_energy_percent": {"S": 90}}, {"branches": 7, "range_cm-1": [319, 411], "kinetic_energy_percent": {"S": 76, "Ge": 14}}], "zero_point_energy_meV_per_atom": 39.6, "vibrational_free_energy_meV_per_atom": {"50 K": 39, "100 K": 35, "200 K": 17, "298 K": -11, "600 K": -138, "1000 K": -364}, "vibrational_entropy_J_per_K_mol_atoms": {"50 K": 4.5, "100 K": 11.4, "200 K": 22.9, "298 K": 31.4, "600 K": 47.8, "1000 K": 60.3}, "isochoric_heat_capacity_J_per_K_mol_atoms": {"50 K": 7.0, "100 K": 13.2, "200 K": 19.9, "298 K": 22.3, "600 K": 24.2, "1000 K": 24.7}, "isochoric_specific_heat_at_298_K_J_per_g_K": 0.413, "mean_on_site_force_constant_N_per_m": {"Ag": 48, "Ga": 178, "Ge": 254, "S": 149}, "rms_displacement_along_one_axis_at_298_K_Å": {"Ag": 0.152, "Ga": 0.102, "Ge": 0.099, "S": 0.111}, "rms_displacement_along_one_axis_at_0_K_Å": {"Ag": 0.052, "Ga": 0.044, "Ge": 0.042, "S": 0.054}, "rms_displacement_by_axis_at_298_K_Å": {"Ag": {"c": 0.154, "perpendicular to c": 0.152}, "Ga": {"c": 0.105, "perpendicular to c": 0.101}, "Ge": {"c": 0.094, "perpendicular to c": 0.102}, "S": {"c": 0.119, "perpendicular to c": 0.107}}}, "measured": ["Measured on AgGaGeS4 (Fdd2): heat capacity 169 J/(mol K) (single crystal, 298 K)."], "structure": {"cell": {"a": 5.737, "c": 9.675}, "sites": [["Ag", "2a", 0, 0, 0], ["Ga", "2b", 0, 0, 0.5], ["Ge", "2c", 0, 0.5, 0.25], ["S", "8g", 0.2187, 0.2435, 0.3646]], "relaxed_in": "r²SCAN", "starting_structure": "a calculated one from the Alexandria database"}, "ground_state": {"method": "r²SCAN", "program": "dft", "energy_above_hull_meV_per_atom": 0, "magnetic_order": "none"}, "notes_on_the_results": {"notes": ["For the interpolation, each force constant, apart from the dipoles' part, which is summed by Ewald's method, is shared among its pair's periodic images, with weights that fall as the seventh power of their distance, and the shares are then adjusted to meet Born and Huang's conditions of rotational invariance and zero stress. That leaves the modes at the superlattice's own wavevectors as they were calculated.", "The zone's boundary is listed only where a wave doubles the cell. The softest mode there has 51% of its kinetic energy on Ag, 23% on S, 14% on Ge and 12% on Ga. Ag moves furthest.", "The dispersion's lines are in the reciprocal axes of the conventional cell, and run from Γ up to the wave that doubles the primitive cell. A point with * is interpolated, which is least sure for the lowest branches, and can make a real mode imaginary, or an imaginary one real. At ζ = 0 the longitudinal modes have their shift for that direction.", "The remaining notes are on the crystal's structure and ground state.", "Learned potentials relaxed some other structures of this formula and put them higher, and DFT didn't calculate them, so one may still be lower."]}, "run_times": {"this_property": ["r²SCAN single point, 51 runs: from 10 s (7 atoms, 128 k-points) to 64 s (14 atoms, 64 k-points) on 4 vCPUs, summing to 24 min.", "r²SCAN DFPT permittivity and Born charges with their ground state (7 atoms, 5×5×5 k-mesh, further k-points of its own for the field's response): 9 s on 16 vCPUs (AMD EPYC).", "phonopy, phonon spectrum and thermal properties from given force constants (7 atoms): 2 s on 4 vCPUs (AMD EPYC).", "phonopy, phonon spectrum and thermal properties from given force constants (7 atoms): 8 s on 1 vCPU (Intel Xeon).", "phonopy, phonon density of states from given force constants (7 atoms): 3 s on 1 vCPU (Intel Xeon).", "phonopy, phonon dispersion from given force constants (7 atoms): 1 s on 1 vCPU (Intel Xeon).", "Together these used 98 vCPU-minutes."]}}